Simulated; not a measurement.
{"formula": "YNbO4", "space_group": "C2/c", "property": "Seebeck coefficient against doping and temperature", "of": {"carriers": "holes"}, "method": {"name": "Boltzmann equation at a constant relaxation time, on HSE06's bands with spin–orbit coupling, as our own script fitted them to its levels and r²SCAN's", "program": "The DFT code and BoltzTraP2 26.3.1", "known_error": "In our only tests with gaps over 1 eV in r²SCAN, on three oxides and TiCoSb, whose gaps reach 2.2 eV, it fell short of all 14 measured coefficients, typically by a third."}, "notes": ["BoltzTraP2 interpolated the bands from 307 k-points that symmetry leaves distinct, and misses further points near the edges by about 2 meV.", "Each mass is that of one parabolic band with as many holes and the same conductivity or Seebeck coefficient.", "The values without an axis are for grains of all orientations side by side. In so low a symmetry the axes are the conductivity's principal ones, which are found anew at each doping and temperature.", "While one sign of carrier conducts, the coefficient depends on how the relaxation time changes with energy, and not on its length. The second set of values has scattering in proportion to the density of states, which in doped crystals missed measurements by more, nearly always falling short, and sometimes had the wrong sign.", "Doping only moves the Fermi level in the static crystal's bands, which is crude at 10²¹ per cm³. Phonon drag and polarons are left out, and whether the crystal can be so doped or so heated isn't calculated.", "The remaining notes are on the crystal's structure and ground state.", "In a wide-gap oxide of Ti, V, Nb, Ta, Mo or W, the gap in r²SCAN is typically 0 to 15% below the measured edge of absorption, by our tests."], "values": {"net_doping_per_cm3": [1e+18, 1e+19, 1e+20, 1e+21], "seebeck_coefficient_microvolt_per_K": {"300 K": [610, 412, 224, 96], "600 K": [731, 533, 338, 168], "900 K": [799, 601, 404, 218]}, "seebeck_coefficient_with_scattering_by_density_of_states_microvolt_per_K": {"300 K": [543, 346, 158, 20], "600 K": [641, 443, 248, 76], "900 K": [708, 510, 313, 128]}, "seebeck_coefficient_by_axis_microvolt_per_K": {"best conducting": {"300 K": [600, 403, 214, 87], "600 K": [715, 517, 323, 153], "900 K": [784, 586, 389, 204]}, "second": {"300 K": [620, 423, 233, 94], "600 K": [734, 536, 340, 165], "900 K": [798, 600, 403, 214]}, "third": {"300 K": [629, 432, 245, 134], "600 K": [781, 583, 389, 215], "900 K": [845, 647, 449, 258]}}, "conductivity_over_relaxation_time_1e18_per_ohm_m_s": {"300 K": [0.013, 0.13, 1.3, 10], "600 K": [0.01, 0.1, 1.0, 8.6], "900 K": [0.0076, 0.076, 0.75, 6.8]}, "conductivity_over_relaxation_time_by_axis_1e18_per_ohm_m_s": {"best conducting": {"300 K": [0.023, 0.23, 2.2, 16], "600 K": [0.016, 0.16, 1.5, 13], "900 K": [0.011, 0.11, 1.1, 9.5]}, "second": {"300 K": [0.013, 0.13, 1.3, 11], "600 K": [0.011, 0.11, 1.0, 8.9], "900 K": [0.0079, 0.079, 0.78, 7.0]}, "third": {"300 K": [0.0041, 0.041, 0.41, 4.2], "600 K": [0.0042, 0.042, 0.42, 4.3], "900 K": [0.0039, 0.039, 0.39, 3.9]}}, "fermi_level_below_the_valence_band_top_eV": {"300 K": [-0.12, -0.06, 0.01, 0.12], "600 K": [-0.31, -0.19, -0.07, 0.08], "900 K": [-0.53, -0.35, -0.17, 0.02]}, "conductivity_mass_in_electron_masses": {"300 K": [2.1, 2.1, 2.2, 2.7], "600 K": [2.8, 2.8, 2.8, 3.3], "900 K": [3.7, 3.7, 3.8, 4.2]}, "seebeck_mass_in_electron_masses": {"300 K": [2.5, 2.5, 2.5, 3.4], "600 K": [3.1, 3.1, 3.2, 3.6], "900 K": [3.6, 3.6, 3.6, 3.7]}, "highest_power_factor_over_relaxation_time_1e10_W_per_m_K2_s": {"300 K": 9.5, "600 K": 24, "900 K": 32}, "doping_at_that_power_factor_per_cm3": {"300 K": 1e+21, "600 K": 1e+21, "900 K": 1e+21}, "seebeck_coefficient_at_that_power_factor_microvolt_per_K": {"300 K": 96, "600 K": 168, "900 K": 218}, "with_a_coefficient_of_at_least_100_microvolt_per_K": {"highest_power_factor_over_relaxation_time_1e10_W_per_m_K2_s": {"300 K": 9.3}, "doping_at_that_power_factor_per_cm3": {"300 K": 9e+20}, "seebeck_coefficient_at_that_power_factor_microvolt_per_K": {"300 K": 101}}, "gap_of_these_bands_eV": 5.24}, "structure": {"cell": {"a": 7.084, "b": 10.985, "c": 5.093, "beta": 131.81}, "sites": [["Y", "4e", 0, 0.1285, 0.25], ["Nb", "4e", 0, 0.6081, 0.25], ["O", "8f", 0.1604, 0.2896, 0.6617], ["O", "8f", 0.2469, 0.4675, 0.2017]], "relaxed_in": "r²SCAN", "starting_structure": "a measured one from the Crystallography Open Database"}, "ground_state": {"method": "r²SCAN", "program": "dft", "energy_above_hull_meV_per_atom": 0, "magnetic_order": "none"}, "notes_on_the_results": {"notes": ["The bands are r²SCAN's, corrected by a fit to HSE06's own levels at 45 k-points. Near the edges the fit misses a point that is left out of it by about 4 meV, on average.", "The bands have a gap of 5.24 eV, against a gap of 4.15 eV in r²SCAN with spin–orbit coupling.", "Within 0.3 eV of their top, the valence bands have maxima at Γ (one valley), at a point near k = (0.3, 0.99, −0.33) (2 valleys, 0.14 eV lower) and at the zone-boundary point k = (0, 1, 0) (one valley, 0.17 eV lower). Here k is in the reciprocal axes of the conventional cell. Valleys with a barrier of under 15 meV between them count as one.", "The highest power factor is sought among the dopings of 10¹⁷ to 10²¹ per cm³ that give the coefficient the carriers' own sign, and leave the Fermi level within 0.5 eV of the gap. At 300, 600 and 900 K it is still rising at one of those limits. At 300 K its coefficient is under 100 μV/K in size, so the carriers' own conduction of heat would leave a poor thermoelectric."]}, "run_times": {"this_property": ["r²SCAN+SOC single point with band energies, 6 runs (12 atoms, 75 k-points): from 10 s (bands at 14 k-points) to 36 s (bands at 126 k-points) on 16 vCPUs, summing to 2.5 min.", "Gaussian-process model of a hybrid's correction to the bands, 3 runs: 2 s each on 4 vCPUs (Intel Xeon), summing to 6 s.", "HSE06+SOC single point with band energies, 2 runs (12 atoms, 36 k-points, light settings): 3.0 min (bands at 13 k-points) and 4.0 min (bands at 18 k-points) on 16 vCPUs (AMD EPYC).", "BoltzTraP2, band interpolation and Boltzmann transport (12 atoms, 11 bands, 307 irreducible k-points): 8 s on 4 vCPUs (Intel Xeon).", "BoltzTraP2, band interpolation and search for valleys (12 atoms, 11 bands, 307 irreducible k-points): 4 s on 4 vCPUs (Intel Xeon).", "Together these used 2.5 vCPU-hours."]}}